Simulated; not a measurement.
{"formula": "ZrNiSn", "space_group": "F-43m", "property": "the cohesive energy", "method": {"name": "diffusion Monte Carlo on cohesion, starting from the crystal as relaxed in r²SCAN", "program": "QMCPACK 4.4.0; Quantum ESPRESSO 7.5", "as_run": ["QMCPACK calculated the energy by diffusion Monte Carlo, with the nodes of LDA's orbitals, for the structure that r²SCAN relaxed, and moved no atom."], "by_quantity": ["cohesive energy: diffusion Monte Carlo"], "in_general": "Fixed-node diffusion Monte Carlo on LDA's orbitals with ccECP pseudopotentials, extrapolated from two supercells and two time steps, without vibrations or spin–orbit coupling. In our tests this set-up missed twelve simple crystals' measurements without zero-point energy (Goldzak et al., 2022) by 0.05 eV per atom on average and 0.12 at most. r²SCAN's average was 0.06. This set-up missed some compounds of Ti or later groups' metals by up to 0.8. Quantum ESPRESSO gives the crystal's orbitals and size corrections, and QMCPACK its energy. The free atoms are QMCPACK's on PySCF's orbitals, or PySCF's alone for H, Li, Be, Na and Mg. Our own scripts extrapolate the energies.", "caveats": ["In our tests, compounds of Ga, Ge, In, Sn, Pb and Bi, whose pseudopotentials have the outer d shell in the core, were bound from 0.5 eV too strongly to 1.2 too weakly for each such atom, so the cohesive energy of ZrNiSn may be off by up to 0.40 eV per atom, beyond its error.", "Spin–orbit coupling, which is left out, lowers the free atoms by about 0.17 eV per atom, by measured or calculated levels, so the cohesive energy of ZrNiSn is too high by up to about that much, here and in a functional alike.", "The error is that of the walks' statistics and of the extrapolation from two supercells to an endless crystal, with an allowance for the fixed nodes and the pseudopotentials. That allowance, 0.06 eV per atom, mostly cancels between two forms of one formula. But a run scatters by about 0.02, or about its statistical error where that is larger, and such scatter doesn't cancel."]}, "notes": ["QMCPACK calculated the energy by diffusion Monte Carlo, with the nodes of LDA's orbitals, for the structure that r²SCAN relaxed, and moved no atom.", "The error is that of the walks' statistics and of the extrapolation from two supercells to an endless crystal, with an allowance for the fixed nodes and the pseudopotentials. That allowance, 0.06 eV per atom, mostly cancels between two forms of one formula. But a run scatters by about 0.02, or about its statistical error where that is larger, and such scatter doesn't cancel. The statistical error is a chosen aim, which longer walks would lower."], "caution": "Some of these results are doubtful; see the notes after them.", "values": {"cohesive_energy_by_diffusion_Monte_Carlo_in_eV_per_atom": 4.96, "correction_by_diffusion_Monte_Carlo_to_the_cohesive_energy_in_eV_per_atom": null}, "structure": {"cell": {"a": 6.114}, "sites": [["Zr", "4a", 0, 0, 0], ["Ni", "4c", 0.25, 0.25, 0.25], ["Sn", "4b", 0.5, 0.5, 0.5]], "relaxed_in": "r²SCAN", "starting_structure": "a calculated one from the Materials Project"}, "notes_on_the_results": {"notes": ["Cohesive energy by diffusion Monte Carlo: 4.96 ± 0.08 eV per atom, from free atoms with the same pseudopotentials, without zero-point motion.", "r²SCAN itself gives 5.29 eV per atom. The difference, −0.33, doesn't count as a correction, since this set-up may have a larger error for such a compound.", "The walks were in supercells of 6 and 24 atoms at a time step of 0.025 Ha⁻¹, and in the smaller at 0.05 too. Their cohesive energies were first corrected in LDA, by −0.314 and +0.000 eV per atom for their k-points, and by −1.254 and −0.314 for their size, after Kwee, Zhang and Krakauer (2008). The extrapolation to an endless crystal then changes the larger's by −0.025, and that to no time step by −0.071. The walks' statistics alone give an error of 0.045. In our tests, compounds of V, Cr and Fe were bound too weakly, by up to 2.4 eV for each such atom, and some compounds of Ni may be too, so the cohesive energy of ZrNiSn may be up to 0.80 eV per atom too low, beyond its error. In our tests, compounds of Ga, Ge, In, Sn, Pb and Bi, whose pseudopotentials have the outer d shell in the core, were bound from 0.5 eV too strongly to 1.2 too weakly for each such atom, so the cohesive energy of ZrNiSn may be off by up to 0.40 eV per atom, beyond its error. Spin–orbit coupling, which is left out, lowers the free atoms by about 0.17 eV per atom, by measured or calculated levels, so the cohesive energy of ZrNiSn is too high by up to about that much, here and in a functional alike."], "on_the_method": {"caveats": ["In our tests, compounds of V, Cr and Fe were bound too weakly, by up to 2.4 eV for each such atom, and some compounds of Ni may be too, so the cohesive energy of ZrNiSn may be up to 0.80 eV per atom too low, beyond its error."], "uncertainty_of_the_calculation": {"cohesive energy": "0.08 eV per atom"}}}, "run_times": {"this_calculation": ["Quantum ESPRESSO, LDA ground states without and with the KZK finite-size correction (3 atoms, 6×6×6 k-mesh, 400 Ry cutoff): 96 s on 16 vCPUs (AMD EPYC)."]}}